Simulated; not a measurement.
{"formula": "Ni(VO)2(PO4)2·4H2O", "space_group": "I4/m", "property": "electric field gradients and quadrupole couplings", "method": {"name": "r²SCAN+U (U = 2.4 eV on Ni and 1 eV on V)", "program": "our DFT code", "known_error": "In our tests on 74 crystals, none a known magnet or with a U, 83 quadrupole couplings lay typically 10% from the measured ones, but small ones can be far off, and in four salts with nearly degenerate d orbitals Fe's Mössbauer splittings were mostly 1.6 to 3 times too large."}, "notes": ["The gradients are for atoms at rest. Vzz is the tensor's principal value of largest size. A coupling is the size of eQVzz/h, for the isotope's tabulated quadrupole moment Q (Stone, IAEA, INDC(NDS)-0833, 2021). A site's number counts its element's sites in the structure's order.", "The gradient at Ni is less sure than the known error says. In our repeats of gradients over 0.3 × 10²¹ V/m² that passed our other checks, our DFT code's and VASP's sizes differed by over a quarter at 17 of 48 sites of Ni and 12 of 44 of Ir, against 4% of all others.", "The gradients are those of the magnetic state, whose order, uneven filling of the orbitals or slight distortion can give a site a gradient or an asymmetry that the structure's symmetry forbids. Where it makes a site's atoms differ, the largest is given. An NQR line leaves out the hyperfine field of that order, which would split it.", "Our tests had no ²H. Where water or a CH₃, NH₃ or NH₄ group turns, a measured coupling is an average, and can be far smaller.", "The remaining notes are on the crystal's structure and ground state.", "In our tests on oxides, the gap in r²SCAN with a U missed measured ones by 0.5 eV on average, and was about as often too wide as too narrow.", "r²SCAN+U can choose the wrong magnetic order, or give one to a crystal that really has none."], "caution": "The crystal's structure or ground state is in some doubt; see the notes after the results.", "values": {"sites": {"Ni": {"Vzz_1e21_V_per_m2": 6.01, "asymmetry": 0.0, "isotope": "61Ni", "quadrupole_coupling_size_MHz": 23.5, "highest_NQR_line_MHz": 11.8}, "V": {"Vzz_1e21_V_per_m2": 10.8, "asymmetry": 0.0, "Vzz_axis": "along c (towards a neighbouring O)", "isotope": "51V", "quadrupole_coupling_size_MHz": 13.6, "highest_NQR_line_MHz": 2.91}, "H": {"Vzz_1e21_V_per_m2": 3.53, "asymmetry": 0.1, "isotope": "2H", "quadrupole_coupling_size_MHz": 0.244, "highest_NQR_line_MHz": 0.189}, "P": {"Vzz_1e21_V_per_m2": 0.91, "asymmetry": 0.0}, "O1": {"Vzz_1e21_V_per_m2": 1.2, "asymmetry": 0.0, "isotope": "17O", "quadrupole_coupling_size_MHz": 0.744, "highest_NQR_line_MHz": 0.223}, "O2": {"Vzz_1e21_V_per_m2": -13.0, "asymmetry": 0.76, "isotope": "17O", "quadrupole_coupling_size_MHz": 8.02, "highest_NQR_line_MHz": 2.21}, "O3": {"Vzz_1e21_V_per_m2": 9.43, "asymmetry": 0.71, "isotope": "17O", "quadrupole_coupling_size_MHz": 5.84, "highest_NQR_line_MHz": 1.62}}}, "structure": {"cell": {"a": 6.242, "c": 13.286}, "sites": [["Ni", "2a", 0, 0, 0], ["V", "4e", 0, 0, 0.2758], ["H", "16i", 0.1505, 0.3177, 0.4405], ["P", "4d", 0, 0.5, 0.25], ["O", "4e", 0, 0, 0.1551], ["O", "8h", 0.2005, 0.7407, 0], ["O", "16i", 0.0257, 0.3026, 0.3184]], "relaxed_in": "r²SCAN+U (U = 2.4 eV on Ni and 1 eV on V)", "starting_structure": "a calculated one from the Materials Project"}, "ground_state": {"method": "r²SCAN+U", "program": "our DFT code", "energy_above_hull_meV_per_atom": 0, "magnetic_order": "ferromagnetic", "kind_of_order_is_decided_in_this_method": false}, "notes_on_the_results": {"notes": ["By Löwdin's projections, V's d orbitals hold 3.19 electrons, and dxy + dx²−y² − (dxz + dyz)/2 − dz² is +0.41, with z along the axis of Vzz. These counts move charge from anions to cations, so they compare only between sites with like neighbours, and to about 0.03 electron. A positive imbalance makes Vzz more positive, but uneven p orbitals, which aren't counted, often outweigh it.", "The remaining notes are on the crystal's structure and ground state.", "The magnetic order is undecided, since the lowest states are too close to rank with confidence.", "The gap depends on the order: in r²SCAN+U and on the same k-points, another state, with opposed spins and no net moment, has a gap that is 0.20 eV wider.", "The electrons with a U may settle in several states, and this is the lowest that a search found in this cell."]}, "run_times": {"this_property": ["Our DFT code, r²SCAN+U single point with electric field gradients (27 atoms, 144 k-points, spin-polarised): 26 s on 16 vCPUs (AMD EPYC).", "Our DFT code, r²SCAN+U single point (27 atoms, 144 k-points, spin-polarised): 25 s on 16 vCPUs (AMD EPYC).", "Together these used 14 vCPU-minutes."]}}